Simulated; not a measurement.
{"material": "amorphous Si₄₂N₃₅H₂₃ at 2.465 g/cm³", "family": "covalent amorphous films", "design": {"base": "Si", "second": "N", "second_percent": 35, "third": "H", "third_percent": 23, "fourth": null, "fourth_percent": 0, "packing": 94}, "nominal_atomic_percent": {"H": 23.0, "N": 35.0, "Si": 42.0}, "method": "One cell of this glass, which learned potentials quenched from the melt and DFT then relaxed. One cell's values scatter about the glass's. Springs hindered gas molecules from forming while it was hot, and where there is Si they also hinder any O from bonding to C or H. The density is an input. So fast a quench leaves far more dangling bonds than a real film has, and the composition may really crystallise or unmix. VASP then calculated the cells in r²SCAN+rVV10 at one k-point, without spin. A cell counts as relaxed if no force is over 0.15 eV/Å. A learned potential proposes how the ions follow a strain or a field, and directions in which it slides are pinned. That can leave one cell's modulus a fifth too high. The moduli are Voigt's averages, an upper bound. Neighbours are counted within 0.4 Å of the sum of their covalent radii but not across four-membered rings, and their means are over the atoms other than hydrogen. The mean bond length averages each kind of bond's median, and leaves out bonds to hydrogen. The formation energy is from the elements' crystals and molecules, whose runs had their own cutoff and k-meshes, with no correction. The electrons' responses are plain r²SCAN's. The spectrum is of independent electrons on a finer mesh, with the empty bands raised by HSE06's shift. The index is at 633 nm, from ε∞ in a finite field, with that spectrum's dispersion. A defect's absorption can pull a cell's index below √ε∞.", "check_against_measurements": {"summary": "Against measurements on deposited films, at their measured densities, this method's mean error, and its root-mean-square error in a change, were: Young's modulus 15% high and 31% (9 cases, and 4 with no value); index 31% high and 76% (10 cases, and 7 with no value); dielectric constant κ 4% low and 23% (13 cases, and 1 with no value). Over amorphous materials of all sorts, they were 1% high and 2% for 50 bond lengths, and 1% high and 13% for 53 coordination numbers. The index did no better than predicting no change. No formation energy or thermal conductivity was compared.", "properties": {"Young's modulus": {"bar": "missed, with an error in a change of 31%, against a bar of 22% and 143% for predicting no change", "least_change_taken_as_resolved": "37%"}, "dielectric constant κ": {"bar": "missed, with an error in a change of 23%, against a bar of 15% and 40% for predicting no change", "least_change_taken_as_resolved": "27%"}, "mean bond length": {"bar": "missed, with an error in a change of 2.7% among films, against a bar of 2% and 22% for predicting no change", "least_change_taken_as_resolved": "4%"}, "mean coordination number": {"bar": "missed, with an error in a change of 13% (15% among films), against a bar of 10% and 69% for predicting no change", "least_change_taken_as_resolved": "17%"}}, "failed": {"refractive index": "an error in a change of 76%, against a bar of 3.5% and 18% for predicting no change"}}, "atoms_in_the_cell": {"H": 27, "N": 41, "Si": 49}, "density_g_per_cm3": 2.465, "youngs_modulus_gpa": 156.563, "mean_coordination": 3.5, "mean_bond_length_angstrom": 1.835, "formation_energy_ev_per_atom": -0.616, "pressure_gpa": 0.216, "bulk_modulus_gpa": 94.492, "shear_modulus_gpa": 63.963, "failures": [], "structure_from_the_learned_potential": {"cubic_cell_side_angstrom": 11.003, "positions_angstrom": {"H": [[0.204, 2.432, 3.88], [8.187, 10.561, 9.62], [1.307, 1.166, 2.723], [7.006, 0.176, 0.612], [7.125, 3.881, 9.566], [10.71, 3.551, 1.96], [0.136, 1.308, 5.996], [4.719, 3.599, 1.728], [7.712, 10.592, 2.717], [7.142, 1.124, 8.353], [5.595, 5.216, 8.253], [10.062, 5.828, 0.799], [9.209, 1.563, 7.329], [7.417, 5.026, 5.599], [9.88, 4.149, 3.711], [3.058, 6.972, 10.257], [9.228, 3.804, 6.635], [5.192, 10.88, 10.704], [3.552, 5.308, 0.22], [9.156, 2.3, 5.068], [5.368, 2.021, 10.954], [2.111, 0.551, 5.015], [1.03, 0.751, 7.618], [5.006, 2.906, 8.137], [4.73, 5.969, 2.99], [3.325, 7.828, 1.959], [6.343, 2.033, 1.495]], "N": [[5.235, 9.852, 8.318], [3.795, 1.122, 1.972], [5.622, 7.822, 10.177], [3.037, 4.689, 8.621], [1.013, 4.69, 10.602], [10.603, 6.19, 5.052], [8.68, 1.9, 2.395], [6.303, 8.083, 3.285], [4.205, 7.92, 1.438], [9.696, 8.423, 8.882], [4.232, 7.307, 7.792], [3.205, 9.385, 10.159], [3.459, 0.935, 8.966], [0.662, 4.65, 7.087], [5.915, 9.343, 5.751], [9.351, 6.301, 7.359], [10.464, 8.795, 5.969], [7.113, 7.847, 7.822], [8.57, 6.192, 2.993], [10.232, 2.215, 10.95], [9.616, 10.654, 0.945], [9.695, 4.209, 9.166], [1.193, 2.63, 9.012], [9.355, 8.712, 3.001], [7.999, 8.633, 0.528], [2.15, 7.069, 6.046], [2.116, 7.434, 3.255], [6.166, 1.358, 3.892], [8.406, 4.184, 0.826], [4.229, 10.378, 4.043], [4.978, 0.962, 6.482], [3.217, 9.635, 6.451], [8.147, 7.754, 5.282], [6.53, 6.209, 1.235], [1.521, 0.639, 0.218], [6.917, 3.971, 3.2], [8.332, 10.152, 6.962], [2.789, 2.613, 6.715], [10.021, 0.066, 3.977], [8.043, 6.318, 9.944], [3.045, 2.91, 10.926]], "Si": [[9.965, 4.709, 7.522], [6.441, 4.143, 4.915], [2.168, 0.352, 1.827], [8.279, 4.607, 10.117], [1.539, 9.145, 3.235], [10.905, 8.096, 10.179], [7.998, 7.727, 3.583], [10.402, 1.579, 4.759], [10.818, 0.582, 10.802], [0.003, 3.441, 9.959], [8.019, 10.293, 0.04], [1.892, 3.659, 7.771], [1.231, 6.086, 2.503], [5.103, 8.858, 4.314], [8.521, 7.186, 8.555], [4.825, 10.262, 6.713], [7.021, 2.317, 2.742], [3.995, 7.981, 10.771], [7.937, 0.841, 7.12], [0.385, 10.84, 8.56], [3.227, 2.721, 4.979], [9.895, 9.564, 7.483], [9.016, 0.232, 2.592], [4.484, 0.997, 3.578], [10.458, 9.406, 4.248], [9.656, 7.232, 5.942], [4.338, 2.43, 0.919], [1.753, 9.066, 9.208], [2.707, 10.19, 4.888], [4.26, 5.546, 7.688], [2.757, 8.125, 7.266], [2.724, 4.488, 10.347], [7.37, 8.809, 6.403], [4.314, 10.563, 9.581], [6.359, 1.77, 5.62], [7.594, 5.114, 2.071], [4.083, 1.879, 7.623], [4.313, 5.059, 5.298], [10.143, 5.59, 3.513], [3.259, 7.161, 4.622], [9.648, 8.773, 1.227], [2.183, 4.486, 4.045], [1.108, 5.692, 5.748], [2.299, 1.69, 10.024], [9.529, 2.954, 1.333], [0.412, 6.137, 0.309], [5.406, 7.023, 2.237], [5.579, 8.151, 8.495], [7.048, 7.261, 10.981]]}}, "structure_relaxed_by_dft": {"cubic_cell_side_angstrom": 11.003, "positions_angstrom": {"H": [[0.237, 2.47, 3.945], [8.197, 10.522, 9.609], [1.222, 1.251, 2.665], [6.96, 0.135, 0.59], [7.144, 3.797, 9.549], [10.726, 3.521, 1.947], [0.06, 1.293, 6.025], [4.692, 3.607, 1.776], [7.666, 10.588, 2.645], [7.16, 1.092, 8.4], [5.552, 5.328, 8.779], [9.978, 5.78, 0.665], [9.245, 1.477, 7.383], [7.921, 4.734, 5.516], [9.825, 4.199, 3.543], [3.047, 6.958, 10.266], [9.29, 3.727, 6.667], [5.148, 10.898, 10.724], [3.566, 5.31, 0.243], [9.119, 2.357, 5.049], [5.359, 2.032, 10.998], [2.146, 0.592, 5.081], [0.981, 0.736, 7.572], [5.051, 2.91, 8.137], [4.783, 5.95, 3.096], [3.26, 7.798, 1.983], [6.321, 2.015, 1.488]], "N": [[5.245, 9.867, 8.316], [3.763, 1.137, 2.012], [5.619, 7.877, 10.212], [3.039, 4.684, 8.659], [1.014, 4.679, 10.597], [10.563, 6.146, 5.03], [8.665, 1.884, 2.359], [6.292, 8.134, 3.241], [4.147, 7.865, 1.451], [9.696, 8.377, 8.856], [4.234, 7.303, 7.85], [3.188, 9.382, 10.12], [3.469, 0.955, 8.931], [0.683, 4.671, 7.059], [5.888, 9.315, 5.742], [9.329, 6.276, 7.344], [10.436, 8.772, 5.944], [7.098, 7.836, 7.83], [8.506, 6.221, 2.979], [10.217, 2.213, 10.924], [9.62, 10.632, 0.912], [9.711, 4.237, 9.174], [1.193, 2.627, 8.981], [9.334, 8.733, 3.003], [8.022, 8.602, 0.523], [2.174, 7.019, 6.005], [2.002, 7.561, 3.17], [6.188, 1.329, 3.895], [8.382, 4.18, 0.83], [4.217, 10.392, 4.064], [5.005, 0.967, 6.467], [3.225, 9.606, 6.452], [8.113, 7.734, 5.276], [6.483, 6.193, 1.234], [1.513, 0.637, 0.189], [6.918, 3.954, 3.223], [8.325, 10.108, 6.96], [2.817, 2.672, 6.676], [9.952, 0.095, 3.995], [7.995, 6.283, 9.935], [3.036, 2.892, 10.929]], "Si": [[9.992, 4.699, 7.512], [6.684, 4.107, 5.009], [2.133, 0.414, 1.836], [8.265, 4.578, 10.112], [1.511, 9.241, 3.242], [10.899, 8.074, 10.14], [7.962, 7.749, 3.572], [10.364, 1.612, 4.77], [10.805, 0.588, 10.783], [0.012, 3.438, 9.941], [7.995, 10.26, 0.035], [1.913, 3.684, 7.753], [1.075, 6.265, 2.427], [5.069, 8.845, 4.292], [8.496, 7.147, 8.552], [4.825, 10.263, 6.707], [7.008, 2.309, 2.734], [3.972, 7.982, 10.786], [7.95, 0.787, 7.165], [0.366, 10.831, 8.545], [3.418, 3.05, 4.993], [9.893, 9.528, 7.467], [8.984, 0.218, 2.579], [4.468, 1.04, 3.634], [10.445, 9.437, 4.239], [9.63, 7.199, 5.915], [4.31, 2.438, 0.954], [1.752, 9.051, 9.145], [2.693, 10.216, 4.918], [4.378, 5.531, 7.892], [2.785, 8.072, 7.218], [2.727, 4.482, 10.374], [7.34, 8.783, 6.395], [4.306, 10.579, 9.568], [6.43, 1.718, 5.619], [7.551, 5.106, 2.081], [4.099, 1.914, 7.589], [4.671, 5.084, 5.58], [10.099, 5.648, 3.45], [3.247, 6.896, 4.513], [9.657, 8.745, 1.235], [2.302, 4.762, 3.829], [1.115, 5.674, 5.665], [2.298, 1.693, 9.988], [9.522, 2.954, 1.325], [0.347, 6.114, 0.249], [5.374, 7.01, 2.266], [5.575, 8.169, 8.52], [7.028, 7.246, 10.992]]}}, "run_times": ["melt and quenches on learned NEPs in LAMMPS, and an anneal on PET-MAD-S 1.6, 6 runs (117 to 118 atoms): 6,248 to 6,514 s each on 4 vCPUs (AMD EPYC).", "r²SCAN+rVV10 relaxation in VASP, 6 runs (117 to 118 atoms): 460 to 1,961 s each on 16 vCPUs (AMD EPYC, Intel Xeon).", "r²SCAN response to a field in VASP, 4 runs (117 to 118 atoms): 1,190 to 2,591 s each on 16 vCPUs (AMD EPYC).", "r²SCAN+rVV10 force constants in VASP, 4 runs (117 to 118 atoms): 735 to 1,299 s each on 16 vCPUs (AMD EPYC).", "r²SCAN+rVV10 elastic constants in VASP, 5 runs (117 to 118 atoms): 736 to 1,708 s each on 16 vCPUs (AMD EPYC).", "HSE06 levels in VASP, 4 runs (117 to 118 atoms): 115 to 159 s each on 16 vCPUs (AMD EPYC, Intel Xeon).", "r²SCAN optical spectrum in VASP, 4 runs (117 to 118 atoms): 340 to 727 s each on 16 vCPUs (AMD EPYC, Intel Xeon).", "r²SCAN+rVV10 elastic constants in VASP, with no result: 473 s on 16 vCPUs (AMD EPYC)."]}